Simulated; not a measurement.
{"formula": "Na4Pu3HfS8", "space_group": "R-3m", "property": "band gap", "method": {"name": "HSE06, without phonons or spin–orbit coupling", "program": "dft", "known_error": "In our tests HSE06 left no gap in two magnets that are measured to have one of about 1 eV or more."}, "notes": ["The calculation keeps the crystal's symmetry, so it could miss a gap that needs orbitals or charges to order, or atoms to pair.", "The remaining notes are on the crystal's structure and ground state.", "A partly filled 5f shell has several states in r²SCAN, and a calculation can end in one that is up to 0.1 eV per atom above the lowest, with another gap and another ranking of the magnetic orders. In our tests, r²SCAN's volumes for metals with moments on plutonium ran from 6% too small to 10% too large.", "The ground state's moments on plutonium are the spins alone, without the orbital moments that spin–orbit coupling brings. The real moments on plutonium, and their order, may be quite different, and in many such metals they vanish.", "DFT can miss strong correlation in the 5f bands of plutonium, so the real states at the Fermi level may be quite different.", "r²SCAN can give a metal moments that are too large, or that the real one lacks, and can choose the wrong order."], "caution": "The crystal's structure or ground state is in some doubt; see the notes after the results.", "values": {"band_gap_eV": 0.0}, "structure": {"cell": {"a": 8.009, "c": 19.781}, "sites": [["Na", "3a", 0, 0, 0], ["Na", "9e", 0.5, 0, 0], ["Pu", "9d", 0.5, 0, 0.5], ["Hf", "3b", 0, 0, 0.5], ["S", "6c", 0, 0, 0.246], ["S", "18h", 0.1543, 0.8457, 0.5746]], "relaxed_in": "r²SCAN", "starting_structure": "a calculated one from the Alexandria database"}, "ground_state": {"method": "r²SCAN", "program": "dft", "energy_above_hull_meV_per_atom": 18, "band_gap_eV": 0.0, "band_gap_with_spin_orbit_eV": 0.0, "magnetic_order": "ferromagnetic", "kind_of_order_is_decided_in_this_method": false}, "notes_on_the_results": {"notes": ["It isn't counted as a half-metal in HSE06: the minority spin has a gap of 3.55 eV, but the Fermi level lies at or beyond its upper edge.", "The remaining notes are on the crystal's structure and ground state.", "The magnetic order is undecided, since the lowest states are too close to rank with confidence.", "Spin–orbit coupling takes the ground state's density of states at the Fermi level from 0.50 to 0.75 per eV per atom. So large a change may come from a sharp peak, and is then unreliable."]}, "run_times": {"this_property": ["HSE06 single point with band energies (16 atoms, 50 k-points, bands at 10 k-points, spin-polarised): 16 min on 16 vCPUs (Intel Xeon).", "HSE06 single point with band energies, 3 runs (16 atoms, 50 k-points, bands at 10 k-points, spin-polarised): 6.9 to 11 min each on 32 vCPUs (Intel Xeon), summing to 28 min.", "PBEsol+U single point, 4 runs (16 atoms, 2×2×2 k-mesh, spin-polarised): 22 to 97 s each on 4 vCPUs (Intel Xeon), summing to 3.1 min.", "PBEsol+U search for the lowest filling of the orbitals (16 atoms, 2×2×2 k-mesh, spin-polarised, light settings): 3.1 min on 4 vCPUs (Intel Xeon).", "Together these used 20 vCPU-hours."]}}